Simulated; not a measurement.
{"formula": "LaRu2As2", "space_group": "I4/mmm", "property": "relaxed structure and formation energy", "method": {"name": "r²SCAN", "program": "dft", "known_error": "On compounds other than oxides and halides in our tests, it missed measured formation enthalpies by 0.06 eV per atom and volumes by 1.6% on average. Its competing phases and elements may have used any of our builds. Put on one zero, their energies agreed within 0.13 meV per atom in nine of ten, but about one magnetic run in fifty ended in another state."}, "notes": ["A learned potential took the relaxation's first steps, and DFT finished it. No distortion of lower symmetry was looked for, except any that an order of spins or orbitals brings, so the crystal may be unstable against one.", "The hull is built from a list of measured and predicted phases of these elements, in the same method. Most of those were relaxed by a learned potential and then loosely by DFT, which in a few left the potential's cell as it was.", "In our tests the cohesive energies of 22 transition metals missed by 0.4 eV per atom on average, and a compound carries its elements' errors in proportion.", "The states at the Fermi level are averaged over about 0.1 eV.", "The formation energy is relative to double hcp La, hcp Ru and black As (not its usual form).", "Our list of phases has no other structure of this formula, so none was compared."], "values": {"formation_energy_eV_per_atom": -0.863, "energy_above_hull_meV_per_atom": 8, "cohesive_energy_eV_per_atom": 5.32, "band_gap_eV": 0.0, "states_at_fermi_level_per_eV_per_atom": 0.47, "unenhanced_sommerfeld_coefficient_mJ_per_K2_per_mol_of_atoms": 1.11, "density_g_per_cm3": 8.55, "volume_Å3_per_atom": 19.08, "magnetic_order": "none", "dimensions_of_bonding": 3, "is_polar": false, "nearest_neighbours_Å": {"Ru–As": 2.42, "La–As": 3.32}, "neighbours": {"La": "8 As at 3.32 Å and 8 Ru at 3.44 Å [distorted LaAs₈ cube; 2 more As at 3.96 Å]", "Ru": "4 As at 2.42 Å, 4 Ru at 2.95 Å and 4 La at 3.44 Å [RuAs₄ tetrahedron, angles 105 to 119°]", "As": "4 Ru at 2.42 Å and 4 La at 3.32 Å"}, "lowest_mixture_of_other_formulas": [{"formula": "LaAs", "space_group": "Fm-3m", "share_of_atoms": 0.4, "formation_energy_eV_per_atom": -1.838, "structure_is_from": "the Materials Project"}, {"formula": "RuAs2", "space_group": "Pnnm", "share_of_atoms": 0.3, "formation_energy_eV_per_atom": -0.451, "structure_is_from": "the Materials Project"}, {"formula": "Ru", "share_of_atoms": 0.3}], "energy_above_that_mixture_meV_per_atom": 8}, "structure": {"cell": {"a": 4.175, "c": 10.941}, "sites": [["La", "2a", 0, 0, 0], ["Ru", "4d", 0, 0.5, 0.25], ["As", "4e", 0, 0, 0.362]], "relaxed_in": "r²SCAN", "before_relaxation": {"source": "a calculated one from the Materials Project", "space_group": "I4/mmm", "cell": {"a": 4.181, "c": 10.928}, "sites": [["La", "2a", 0, 0, 0], ["Ru", "4d", 0, 0.5, 0.25], ["As", "4e", 0, 0, 0.3623]]}}, "measured": ["The measured superconducting critical temperature is 7 K, the onset of the transition, by magnetic susceptibility, on a polycrystal (Guo et al., arXiv:1604.07958, 2016)."], "notes_on_the_results": {"notes": ["Through its 8 As, La shares faces with 4 La, edges with 4 La and 8 Ru, and corners with 16 Ru. Through its 4 As, Ru shares edges with 4 La and 4 Ru, and corners with 8 La and 4 Ru (Ru–As–Ru 119°).", "The relaxed crystal is itself among the listed phases, one from the Materials Project, and the Materials Project or the COD lists a sample in its space group.", "No lower state came from starting with parallel or opposed spins."]}, "run_times": {"relaxation_and_ground_state": ["r²SCAN single point, 12 runs: from 4 s (5 atoms, 400 k-points, light settings) to 18 s (10 atoms, 200 k-points, spin-polarised, light settings) on 4 vCPUs (AMD EPYC), summing to 1.8 min.", "r²SCAN relaxation (5 atoms, 400 k-points, 5 steps): 8 s on 4 vCPUs (AMD EPYC).", "r²SCAN single point with band energies (5 atoms, 512 k-points, bands at 187 k-points): 9 s on 4 vCPUs (AMD EPYC).", "Together these used 8.4 vCPU-minutes."]}}